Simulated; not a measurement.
{"formula": "Na2Cu2ZrS4", "space_group": "C2/m", "property": "point defect", "of": {"defect": "Cu on Na's site"}, "method": {"name": "r²SCAN supercell at one k-point, searched from several starting structures in PBEsol, corrected for its size, and set against HSE06's band edges", "program": "VASP 6.6.1, with our DFT code for the band edges and the permittivity, and pydefect 0.10.1 for the correction"}, "notes": ["Charges from +2 to −2 were calculated, in a supercell of 54 atoms whose images lie 9.5 Å apart. There, at one mean-value k-point, away from Γ, VASP relaxed 15 defect structures with PBEsol, and then, with r²SCAN, the best at each charge that the defect held. A relaxation stops, often at its first step in the second functional, once it is predicted to gain under 4 meV more in the first or 8 meV in the second, and that gain is counted. One that runs out of steps may have up to 50 meV left. The size correction (after Kumagai and Oba) uses a static permittivity of 12 to 33 by axis, from our DFT code's perturbation theory with r²SCAN. That functional gives this crystal a direct gap of only 0.11 eV, so the permittivity is a rough one, from a coarse k-mesh that avoids the points of high symmetry.", "An electron that might trap itself beside it wasn't sought. Only the nearest neighbours are listed, so longer bonds may be left out.", "The remaining notes are on the crystal's structure and ground state.", "r²SCAN puts Cu's and Ag's filled d levels too high, so such a compound's gap is typically 0.6 to 1.1 eV too narrow, and can close."], "caution": "Some of these results are doubtful; see the notes after them.", "structure": {"cell": {"a": 13.676, "b": 3.728, "c": 7.068, "beta": 112.45}, "sites": [["Na", "4i", 0.138, 0, 0.5591], ["Cu", "4i", 0.32, 0, 0.0116], ["Zr", "2a", 0, 0, 0], ["S", "4i", 0.2045, 0, 0.2008], ["S", "4i", 0.4891, 0, 0.2469]], "relaxed_in": "r²SCAN", "starting_structure": "a calculated one from the Materials Project"}, "values": {"stable_charges": null, "transition_levels": null, "formation_energy_with_fermi_level_at_valence_band_top_eV": null, "formation_energy_with_fermi_level_in_mid_gap_eV": null}, "ground_state": {"method": "r²SCAN", "program": "our DFT code", "energy_above_hull_meV_per_atom": 1, "magnetic_order": "none"}, "notes_on_the_results": {"notes": ["The band edges are HSE06's, by our DFT code, 0.7 eV apart. Aligned by the mean electrostatic potential, HSE06's valence-band top lies 0.56 eV below r²SCAN's, and its conduction-band bottom 0.06 eV above r²SCAN's, whose gap is 0.11 eV with the supercell's settings. Unless it is said below, a deep level stays put while those edges move, so its depth changes by that edge's shift.", "The defect's levels aren't settled, since not every starting structure settled in the search for a distortion that traps a hole there.", "What follows is what came out all the same, and none of it is settled. The states that are counted give no level in the gap.", "At a charge of 0, it has 3 S at 2.26 to 2.33 Å and 1 Cu at 2.84 Å, where Na had 7 S at 2.86 to 3.19 Å and 3 Cu at 3.22 to 3.42 Å (of which 2 Cu are now 3.83 Å away and 4 S are now 3.91 to 4.34 Å away), and lies 1.4 Å off the site.", "Formation energy, not settled: 0.66 eV with the Fermi level in mid-gap (0.66 eV at the valence-band top and 0.66 eV at the conduction-band bottom), under the conditions of growth that favour the defect most, with chemical potentials, counted from the elements at 0 K, of 0.00 eV for Cu and −1.83 eV for Na, in equilibrium with solid Na₂ZrS₃ from the Materials Project and solid NaCuZrS₃ from the Materials Project.", "Where Cu has a partly filled d or f shell, its levels are less sure, since r²SCAN misplaces such a shell. Not every starting structure settled in the search for a distortion that traps a hole at a charge of 0, so a lower state at a charge of +1 may have been missed."], "on_the_method": {"known_error": "This sort of defect wasn't checked systematically, but donors' levels deeper than 0.1 eV were 0.4 eV from measured ones on average, and anion vacancies' 0.6 eV; formation energies were 0.5 eV off for Schottky and Frenkel pairs, nearly all in halides, and a like calculation of neutral oxygen vacancies was 0.8 eV off."}}, "run_times": {"this_property": ["Our DFT code, r²SCAN single point (9 atoms, 60 k-points): 8 s on 4 vCPUs (Intel Xeon).", "Our DFT code, HSE06 single point with band energies, 2 runs (9 atoms, 108 k-points): 36 s (bands at 1 k-point) and 93 s (bands at 5 k-points) on 16 vCPUs.", "Our DFT code, HSE06 single point (9 atoms, 108 k-points): 43 s on 16 vCPUs (Intel Xeon).", "Our DFT code, r²SCAN single point with band energies (9 atoms, 108 k-points, bands at 4 k-points): 11 s on 4 vCPUs (Intel Xeon).", "Our DFT code, r²SCAN DFPT permittivity and Born charges with their ground state (9 atoms, 60 k-points): 48 s on 16 vCPUs (AMD EPYC).", "Our DFT code, r²SCAN DFPT Γ-point phonons with their ground state (9 atoms, 60 k-points): 7.0 min on 16 vCPUs (Intel Xeon).", "pydefect, finite-size charge corrections, 13 runs: 2 to 4 s each on 4 vCPUs, summing to 40 s.", "Its runs, timed or not, include those on the perfect crystal, and any on an element, but not those behind its hull of competing phases."]}}